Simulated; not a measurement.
{"material": "amorphous SiO₂/largely crystalline HfO₂ with an oxide layer of 75% P and 25% Y", "family": "dipole layers between amorphous silica and largely crystalline hafnia", "design": {"dopant": "P", "codopant": "Y", "share": 25}, "added_cations_1e14_per_cm2": {"P": 5.44, "Y": 1.81}, "method": "Learned potentials made this structure. NEP89 quenched the two films, and PET-MAD relaxed them, and then, with every mass set to 25 u, melted the middle of the stack at 5000 K, held it at 3200 K for 4.5 ps, cooled it to 1400 K in 9 ps and then to 100 K, and relaxed it. r²SCAN at 500 eV (PAW, Γ point, dipole correction) then relaxed it for up to 12 steps, towards 0.12 eV/Å. Atoms tagged 0 stayed where the potentials put them, and those tagged 2 moved as one body. The undoped stacks' and crystalline oxides' values were calculated beforehand in the DFT code, with the same PAW files. A threshold shift is the vacuum step of a blank, which is the same stack with a layer of HfO₂, less this stack's. Each film's order is measured by the strongest Bragg peak of its outermost 12 cations, which is 1 in a perfect crystal. With only that many atoms, even a glass has a sizeable peak by chance. They are mostly atoms that are held during the melt, so either film can be less ordered nearer the layer. A cell counts only if a chain of bonds to oxygen joins the silica to the hafnia. By our own rule, a bond is within 1.25 times the sum of two covalent radii, or 3.1 Å for Ag, Cd, Hg, Tl, Pb, Bi and Po. This test wasn't applied to the blank's cells, or to those of the check against measurements. In trials with P alone, no chain of bonds joined the silica to the hafnia in 3 of 16 cells. The shift of such a cell is that of two separate faces with the oxide between them, and not of a bonded gate stack.", "check_against_measurements": "This method missed its check: for six elements, differences between mean shifts were 0.32 V off, where 0.25 was allowed and predicting no change gives 0.44. That supports a large change's direction, and not its size. The other quantities are unchecked. No measured shift was compared for P. Measured with Y alone, in other stacks: −0.14 V for 0.1 nm of its oxide, and −0.22 V for 0.7 nm (Zheng et al., IEEE Transactions on Electron Devices, 2022).", "limits": "There is no silicon channel, gate metal or fixed charge, and the layer was put at the interface by hand. The potentials have no explicit long-range electrostatics. PET-MAD's energies favour large dipoles more than r²SCAN's do, so it probably exaggerates differences between layers. The slab's free faces can set its gap. The melt's height is fixed by an assumed volume for each oxide, which the added thickness mostly repeats.", "zero_of_the_shifts": "The blank only adds HfO₂ to HfO₂, which should shift nothing, yet its vacuum step lies 0.26 ± 0.05 V from that of the stack with no layer, for an unknown cause. So the zero of these shifts is unsure by about that much, and those from the blank were mostly more negative than the measured ones.", "threshold_shift_of_all_cells_V": {"mean": -0.42, "standard_error": 0.111, "cells": 114, "mean_from_the_stack_with_no_layer": -0.139}, "r2SCAN": {"vacuum_step_hafnia_less_silica_eV": -0.77, "slab_gap_eV": 4.452, "highest_filled_state_shares": {"O": 0.93, "Si": 0.0, "Hf": 0.07, "P": 0.0, "Y": 0.0}, "lowest_empty_state_shares": {"O": 0.4, "Si": 0.0, "Hf": 0.6, "P": 0.0, "Y": 0.0}, "threshold_shift_V": -1.174, "largest_force_left_eV_per_angstrom": 0.101, "dopants": {"P": {"effective_coordination_number": 3.92, "oxygen_bond_angstrom": 1.537, "share_of_its_oxygens_on_Si": 0.09, "share_of_its_oxygens_on_Hf": 0.55}, "Y": {"effective_coordination_number": 4.3, "oxygen_bond_angstrom": 2.203, "share_of_its_oxygens_on_Si": 0.25, "share_of_its_oxygens_on_Hf": 0.0}}, "strongest_Bragg_peak_of_the_outermost": {"Hf": 1.0, "Si": 0.64}, "fewest_bonds_to_cut_to_part_the_films": 5, "Si_O_Si_bridges": 46, "oxygens_on_one_Si": 4, "O_O_bonds": 0}, "structure_from_the_learned_potentials": {"cell_angstrom": [10.5, 10.5, 30.0], "elements": "O O O O O Si Si O Si Si Si Si O O O O O O Si O O O Si O Si Si O Si Si O O O O O O Si O O O O Si O O O O Si Si Si O O O Si Si Si O O O O O O O Si O O O Si O O Si Si O O Hf Hf O Hf Hf O Hf O O O O O Hf O O O O Hf O O Hf Hf Hf Hf Hf O Hf O O Hf Hf O O O O O O O O Hf O O Hf O Hf O O O O O Hf O O Hf O O O O O Hf O O O O Hf O Hf O O O Hf O O O O O O O P O O O Y Y P O O O O O P O O P O O P P", "tags": "11100010101011010011110001001100010111001110101101010011110111000111000021212112221112111112212111112221211122222222222121111112212221112112122211111111111111111111111111", "positions_angstrom": [[7.546, 0.688, 9.852], [1.363, 7.723, 9.872], [10.068, 8.889, 12.923], [3.056, 2.138, 5.254], [9.836, 2.84, 7.547], [6.588, 8.017, 8.504], [8.488, 5.846, 11.312], [6.633, 6.939, 7.3], [2.804, 8.248, 9.315], [5.746, 5.693, 6.812], [6.385, 3.791, 11.007], [9.728, 3.36, 5.993], [9.511, 9.58, 10.388], [2.681, 1.785, 14.126], [7.892, 8.933, 8.349], [0.549, 7.323, 14.537], [4.562, 0.267, 6.422], [6.863, 2.815, 7.487], [5.96, 6.726, 11.431], [0.583, 1.788, 9.654], [6.9, 2.44, 11.818], [6.191, 7.279, 9.9], [1.737, 2.535, 6.088], [1.404, 1.349, 7.164], [3.181, 6.99, 6.667], [0.51, 6.341, 9.934], [0.522, 5.616, 8.496], [4.098, 9.515, 7.288], [9.687, 10.1, 11.911], [5.224, 0.646, 14.459], [2.936, 9.624, 8.44], [5.341, 8.984, 8.177], [10.031, 4.957, 6.118], [2.041, 2.839, 11.737], [1.696, 6.51, 6.266], [0.715, 2.047, 11.238], [3.67, 8.672, 10.596], [0.67, 4.272, 13.852], [3.284, 7.019, 8.302], [5.412, 4.876, 8.173], [3.973, 0.981, 13.511], [0.43, 0.644, 12.003], [5.512, 5.125, 11.522], [1.871, 3.975, 6.856], [4.375, 2.265, 12.557], [6.883, 3.196, 5.892], [0.208, 4.543, 12.341], [3.013, 3.077, 13.075], [3.531, 8.483, 6.165], [10.08, 3.085, 11.817], [0.426, 2.668, 5.132], [4.576, 9.227, 11.803], [5.512, 3.273, 8.287], [0.095, 1.511, 8.12], [9.446, 6.623, 10.27], [7.453, 6.837, 12.024], [1.016, 5.375, 11.179], [9.308, 5.318, 12.591], [6.562, 4.777, 5.763], [3.614, 10.055, 12.818], [8.294, 0.329, 12.345], [8.585, 10.14, 9.16], [9.449, 0.382, 8.022], [4.343, 6.039, 6.087], [8.344, 2.953, 5.285], [7.048, 0.857, 11.403], [5.548, 3.007, 9.857], [5.127, 7.783, 12.342], [0.892, 5.282, 6.958], [4.426, 1.811, 6.045], [4.299, 2.592, 7.468], [5.72, 2.302, 5.197], [7.421, 1.675, 24.438], [3.917, 8.105, 20.718], [2.168, 0.531, 24.857], [0.238, 2.696, 20.68], [3.92, 1.682, 24.437], [5.727, 8.867, 21.076], [7.691, 8.777, 16.994], [2.165, 5.785, 24.865], [0.418, 2.935, 22.859], [9.168, 8.225, 24.807], [3.864, 3.749, 19.271], [5.672, 8.024, 17.159], [5.808, 1.349, 18.618], [5.673, 0.531, 24.861], [7.32, 0.164, 18.46], [6.905, 6.217, 19.84], [4.318, 6.184, 20.312], [2.556, 5.347, 19.79], [5.767, 1.535, 20.721], [0.416, 5.46, 23.05], [3.916, 6.935, 24.435], [0.34, 7.844, 20.758], [9.169, 9.592, 23.328], [7.428, 2.936, 20.832], [7.612, 7.786, 20.712], [6.72, 3.138, 18.934], [1.968, 0.154, 19.311], [9.182, 3.979, 21.194], [9.166, 5.783, 24.868], [0.417, 1.678, 24.438], [5.67, 9.596, 23.332], [2.06, 1.6, 20.834], [5.668, 5.787, 24.864], [2.38, 9.464, 21.044], [8.259, 8.488, 18.913], [2.11, 4.099, 21.239], [7.421, 0.21, 23.04], [5.668, 2.973, 24.812], [9.169, 2.97, 24.82], [2.167, 9.599, 23.329], [2.165, 8.226, 24.801], [0.417, 8.186, 22.848], [7.419, 6.932, 24.437], [0.417, 0.213, 23.042], [9.168, 4.342, 23.346], [7.428, 2.933, 22.859], [5.664, 8.227, 24.807], [3.33, 7.472, 16.143], [3.919, 8.187, 22.849], [3.871, 0.934, 19.1], [5.63, 4.988, 19.118], [2.089, 6.887, 20.991], [5.66, 1.749, 16.617], [9.203, 10.393, 19.395], [3.217, 4.512, 13.713], [7.423, 8.182, 22.851], [3.917, 5.459, 23.052], [5.69, 4.077, 21.209], [3.922, 0.213, 23.045], [5.668, 4.347, 23.342], [2.17, 2.972, 24.812], [6.965, 10.247, 15.819], [8.882, 1.527, 20.638], [9.163, 9.383, 21.195], [0.416, 6.934, 24.434], [0.773, 6.325, 18.853], [3.916, 2.46, 20.8], [9.167, 0.526, 24.858], [9.289, 6.762, 21.03], [7.42, 5.459, 23.051], [2.165, 4.346, 23.341], [3.92, 2.935, 22.855], [8.583, 4.549, 15.693], [7.758, 4.582, 10.568], [8.826, 8.573, 15.071], [1.555, 0.18, 17.157], [3.628, 8.328, 18.592], [10.35, 1.547, 15.799], [4.224, 7.496, 17.383], [0.27, 1.266, 19.171], [9.173, 4.963, 18.075], [0.455, 9.216, 19.302], [9.324, 2.948, 14.532], [2.068, 5.82, 15.061], [10.184, 8.553, 14.463], [0.753, 3.929, 18.997], [8.308, 6.843, 16.713], [4.203, 5.988, 17.844], [9.569, 10.08, 17.16], [6.711, 5.038, 17.292], [8.108, 5.364, 16.874], [7.364, 1.986, 14.755], [5.791, 10.308, 11.522], [6.362, 1.079, 15.435], [0.856, 5.01, 16.724], [0.523, 9.759, 15.09], [0.261, 0.196, 16.38], [0.237, 5.082, 18.102]]}, "structure_after_r2SCAN": {"cell_angstrom": [10.5, 10.5, 30.0], "elements": "O O O O O Si Si O Si Si Si Si O O O O O O Si O O O Si O Si Si O Si Si O O O O O O Si O O O O Si O O O O Si Si Si O O O Si Si Si O O O O O O O Si O O O Si O O Si Si O O Hf Hf O Hf Hf O Hf O O O O O Hf O O O O Hf O O Hf Hf Hf Hf Hf O Hf O O Hf Hf O O O O O O O O Hf O O Hf O Hf O O O O O Hf O O Hf O O O O O Hf O O O O Hf O Hf O O O Hf O O O O O O O P O O O Y Y P O O O O O P O O P O O P P", "tags": "11100010101011010011110001001100010111001110101101010011110111000111000021212112221112111112212111112221211122222222222121111112212221112112122211111111111111111111111111", "positions_angstrom": [[7.611, 0.645, 9.864], [1.399, 7.684, 9.902], [10.221, 8.66, 12.754], [3.056, 2.138, 5.254], [9.836, 2.84, 7.547], [6.588, 8.017, 8.504], [8.575, 5.757, 11.352], [6.633, 6.939, 7.3], [2.816, 8.241, 9.325], [5.746, 5.693, 6.812], [6.492, 3.678, 11.007], [9.728, 3.36, 5.993], [9.608, 9.516, 10.312], [2.967, 1.685, 14.134], [7.892, 8.933, 8.349], [0.836, 7.009, 14.25], [4.562, 0.267, 6.422], [6.863, 2.815, 7.487], [6.027, 6.616, 11.402], [0.607, 1.7, 9.645], [6.991, 2.318, 11.816], [6.235, 7.248, 9.893], [1.737, 2.535, 6.088], [1.404, 1.349, 7.164], [3.181, 6.99, 6.667], [0.555, 6.292, 9.955], [0.522, 5.616, 8.496], [4.098, 9.515, 7.288], [9.75, 9.936, 11.866], [5.645, 0.592, 14.218], [2.936, 9.624, 8.44], [5.341, 8.984, 8.177], [10.031, 4.957, 6.118], [2.142, 2.609, 11.688], [1.696, 6.51, 6.266], [0.762, 1.928, 11.225], [3.694, 8.659, 10.594], [0.889, 4.046, 13.743], [3.284, 7.019, 8.302], [5.412, 4.876, 8.173], [4.233, 0.857, 13.484], [0.428, 0.555, 12.039], [5.604, 5.015, 11.481], [1.871, 3.975, 6.856], [4.498, 2.057, 12.385], [6.883, 3.196, 5.892], [0.285, 4.444, 12.319], [3.178, 2.889, 12.953], [3.531, 8.483, 6.165], [10.16, 2.996, 11.776], [0.426, 2.668, 5.132], [4.648, 9.11, 11.805], [5.512, 3.273, 8.287], [0.095, 1.511, 8.12], [9.5, 6.572, 10.309], [7.505, 6.735, 12.024], [1.088, 5.264, 11.134], [9.436, 5.268, 12.611], [6.562, 4.777, 5.763], [3.776, 9.904, 12.915], [8.334, 0.094, 12.317], [8.627, 10.106, 9.152], [9.449, 0.382, 8.022], [4.343, 6.039, 6.087], [8.344, 2.953, 5.285], [7.111, 0.729, 11.413], [5.626, 2.951, 9.838], [5.152, 7.639, 12.297], [0.892, 5.282, 6.958], [4.426, 1.811, 6.045], [4.299, 2.592, 7.468], [5.72, 2.302, 5.197], [7.922, 0.872, 24.294], [4.405, 7.347, 20.604], [2.669, -0.271, 24.714], [0.742, 1.952, 20.53], [4.421, 0.879, 24.294], [6.212, 8.115, 20.955], [8.011, 8.287, 16.835], [2.666, 4.982, 24.722], [0.918, 2.132, 22.715], [9.669, 7.422, 24.663], [4.365, 3.037, 19.102], [6.069, 7.449, 17.001], [6.261, 0.711, 18.448], [6.174, -0.272, 24.717], [7.776, -0.456, 18.202], [7.39, 5.45, 19.774], [4.794, 5.452, 20.147], [3.029, 4.609, 19.644], [6.263, 0.828, 20.518], [0.916, 4.658, 22.907], [4.417, 6.132, 24.291], [0.86, 7.132, 20.6], [9.67, 8.79, 23.185], [7.918, 2.24, 20.679], [8.112, 7.053, 20.555], [7.227, 2.478, 18.777], [2.465, -0.596, 19.165], [9.694, 3.228, 21.059], [9.667, 4.98, 24.724], [0.918, 0.875, 24.294], [6.17, 8.793, 23.189], [2.555, 0.828, 20.696], [6.169, 4.984, 24.721], [2.835, 8.683, 20.907], [8.601, 7.872, 18.766], [2.615, 3.311, 21.07], [7.921, -0.593, 22.896], [6.168, 2.171, 24.669], [9.67, 2.167, 24.677], [2.668, 8.796, 23.185], [2.666, 7.424, 24.657], [0.918, 7.384, 22.704], [7.92, 6.129, 24.294], [0.918, -0.59, 22.899], [9.668, 3.539, 23.202], [7.928, 2.13, 22.715], [6.165, 7.425, 24.663], [3.702, 6.932, 16.068], [4.42, 7.384, 22.705], [4.338, 0.23, 18.925], [6.109, 4.299, 18.948], [2.577, 6.111, 20.869], [6.06, 1.338, 16.504], [9.67, 9.677, 19.248], [3.438, 4.345, 13.511], [7.924, 7.379, 22.707], [4.418, 4.657, 22.908], [6.153, 3.322, 21.074], [4.422, -0.59, 22.901], [6.169, 3.545, 23.199], [2.671, 2.17, 24.669], [7.108, 9.722, 15.629], [9.338, 0.804, 20.454], [9.672, 8.64, 21.044], [0.917, 6.131, 24.291], [1.34, 5.647, 18.645], [4.392, 1.734, 20.644], [9.668, -0.276, 24.715], [9.815, 6.04, 20.774], [7.921, 4.656, 22.908], [2.666, 3.543, 23.198], [4.421, 2.132, 22.712], [9.036, 4.109, 15.541], [7.872, 4.476, 10.603], [9.104, 8.161, 14.916], [2.016, -0.53, 16.995], [4.072, 7.686, 18.503], [10.849, 1.102, 15.925], [4.645, 6.883, 17.268], [0.771, 0.539, 19.036], [9.645, 4.438, 17.934], [0.916, 8.494, 19.122], [9.874, 2.456, 14.591], [2.327, 5.51, 14.946], [10.438, 8.217, 14.258], [1.174, 3.257, 18.832], [8.764, 6.366, 16.598], [4.681, 5.376, 17.677], [9.999, 9.498, 17.031], [7.199, 4.506, 17.168], [8.582, 4.886, 16.753], [7.933, 1.458, 14.794], [5.862, 10.166, 11.461], [6.756, 0.667, 15.324], [1.264, 4.331, 16.529], [0.787, 9.415, 14.874], [0.692, -0.334, 16.304], [0.712, 4.429, 17.936]]}, "notes_on_the_results": {"note": "This is one small cell. Its step scatters from cell to cell by 0.6 to 1.2 V, depending on the layer, so only the mean of many is a prediction. A state's shares are as the DFT code divides it among the atoms, and another division would give other shares. In 26 of the 114 cells in the mean, cutting 3 bonds or fewer would part the two films. The other 88 have a mean shift of −0.44 ± 0.13 V."}, "run_times": ["melt and quench of 2 cells with the learned potential PET-MAD, 64 runs (170 atoms): 2,610 to 5,539 s each on 4 vCPUs (AMD EPYC, Intel Xeon).", "r²SCAN relaxation, 128 runs (170 atoms): 126 to 662 s each on 16 vCPUs (AMD EPYC, Intel Xeon).", "HSE06 single point, 3 runs (170 atoms): 481 to 887 s each on 16 vCPUs (AMD EPYC, Intel Xeon)."]}